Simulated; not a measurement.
{"formula": "Na2MgIrO4", "space_group": "P2/m", "property": "Mössbauer parameters", "of": {"nucleus": "193Ir"}, "method": {"name": "r²SCAN", "program": "dft", "known_error": "These runs use the DFT code's usual PAW data, as the ground state did."}, "notes": ["The hyperfine field rests on the calculated magnetic order, leaves out its orbital and dipolar parts, which can be as large, and isn't given as a value. It has hardly been tested at this nucleus, and may be several times off.", "Spin–orbit coupling is left out, which can move the gradients at and beside Ir. In our tests it moved some heavy elements' by next to nothing, and Bi's in Bi₂Se₃ by over half.", "The gradients are those of the magnetic state, whose order, uneven filling of the orbitals or slight distortion can give a site a gradient or an asymmetry that the structure's symmetry forbids.", "The gradient at Ir depends on how its open d shell is filled, which spin–orbit coupling, left out here, can change. In our tests on four salts of Fe with nearly degenerate d orbitals, the splittings were mostly 1.6 to 3 times too large.", "Where the asymmetry is near 1, the signs and Vzz's axis say little.", "The remaining notes are on the crystal's structure and ground state.", "Without a U, r²SCAN can turn an insulating oxide or halide with moments into a metal.", "The magnetic orders were compared without spin–orbit coupling, which is strong on Ir, and can change which is lowest.", "r²SCAN can give a metal moments that are too large, or that the real one lacks, and can choose the wrong order."], "caution": "The crystal's structure or ground state is in some doubt; see the notes after the results.", "values": {"sites": {"Ir": {"isomer_shift_mm_per_s": -0.93, "quadrupole_splitting_mm_per_s": 2.43, "Vzz_1e21_V_per_m2": 14.3, "asymmetry": 0.81, "Vzz_axis": "at 90° to its shortest bond (to O)", "contact_hyperfine_field_T": null}}}, "structure": {"cell": {"a": 5.238, "b": 3.135, "c": 5.539, "beta": 109.01}, "sites": [["Na", "1a", 0, 0, 0], ["Na", "1e", 0.5, 0.5, 0], ["Mg", "1f", 0, 0.5, 0.5], ["Ir", "1g", 0.5, 0, 0.5], ["O", "2m", 0.242, 0, 0.704], ["O", "2n", 0.2786, 0.5, 0.3006]], "relaxed_in": "r²SCAN", "starting_structure": "a calculated one from the Alexandria database"}, "ground_state": {"method": "r²SCAN", "program": "dft", "energy_above_hull_meV_per_atom": 6, "magnetic_order": "ferromagnetic", "kind_of_order_is_decided_in_this_method": false}, "notes_on_the_results": {"notes": ["The parameters are for atoms at rest. Velocities are for the γ ray of 73 keV. The splitting has the sign of eQVzz, for the ground level's tabulated quadrupole moment Q of +751 mb (Stone, IAEA, INDC(NDS)-0833, 2021).", "At Ir the calculation gives a contact hyperfine field of −25.9 T, counted as positive along the crystal's net spin moment.", "By Löwdin's projections in the DFT code, Ir's d orbitals hold 7.10 electrons, and dxy + dx²−y² − (dxz + dyz)/2 − dz² is −0.11, with z along the axis of Vzz. These counts move charge from anions to cations, so they compare only between sites with like neighbours, and to about 0.03 electron. A positive imbalance makes Vzz more positive, but uneven p orbitals, which aren't counted, often outweigh it.", "The isomer shift is against Ir metal, from the density at the nucleus by a straight line that is fitted to the measured shifts of 7 sites. So few sites make the known error itself unsure, and five of them are complex ions, which we calculated in salts of our own choice.", "The remaining notes are on the crystal's structure and ground state.", "The magnetic order is undecided, since the lowest states are too close to rank with confidence.", "We don't give the band gap with spin–orbit coupling, which is in doubt."]}, "run_times": {"this_property": ["r²SCAN single point with electric field gradients (8 atoms, 4,680 k-points, spin-polarised): 2.3 min on 16 vCPUs (Intel Xeon).", "r²SCAN single point with electric field gradients on a coarser k-mesh as a check (8 atoms, 2,112 k-points, spin-polarised): 41 s on 16 vCPUs (Intel Xeon).", "r²SCAN single point (8 atoms, 1,024 k-points, spin-polarised): 53 s on 16 vCPUs (Intel Xeon).", "Together these used 62 vCPU-minutes."]}}